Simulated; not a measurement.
{"property": "core-level binding energies and their shifts (XPS)", "surface": "bare C54-TiSi₂(001)", "species": "SiH2Cl2 (dichlorosilane), adsorbed whole. Its Si is bonded to 2 Si and 1 Ti of the surface; 2 of its H are each bonded to 1 Ti of the surface.", "series": ["Core levels after adsorption of the chlorosilanes on bare C54-TiSi₂(001), changing the number of Cl", "Core levels after adsorption of the disubstituted silanes, SiH2X2, on bare C54-TiSi₂(001), changing the group X", "Core levels after adsorption of SiH2Cl2 on bare silicides and aluminides, changing the compound"], "slab": "The slab was cut from the bulk crystal, with 4 atomic layers. The lowest 2 are held at the bulk's places. Here its cell has 32 Ti, 65 Si, 2 H and 2 Cl in all, on 1.57 nm², which makes 0.64 of the added species per nm². This four-layer slab takes a slight (2×1) distortion, which is calculated and not a measured one. The clean face is metastable, as a rearranged form of a slab of 96 atoms lies about 1.1 eV lower in r²SCAN+rVV10.", "definition": "A binding energy is the energy that takes one electron out of that atom's core shell, with the other electrons relaxed and the nuclei held, as in the main line of an X-ray photoelectron spectrum (XPS). It counts from the Fermi level. For a shift from a gas, the clean face's work function is added. A shift is this line less the other, so that a positive one is a higher binding energy. Its initial-state part is the change in the depth of the shell's Kohn–Sham level without a hole, and its final-state part is the rest, which is negative where the hole is better screened. Satellites, multiplets and vibrations are left out.", "method": "Plane-wave PAW DFT in VASP 6.6.1, in r²SCAN, RPBE and PBEsol, all on that one structure, with a cutoff of 450 eV, real-space projectors, Gaussian smearing of 0.15 eV, a Γ-centred 3×3 mesh, and the Coulomb kernel cut off across the vacuum. The PAW files are Ti_sv, Si_GW, H and Cl_GW. Each energy is the difference of two self-consistent total energies, with and without the hole (ΔSCF). The hole is spherical and has no spin, and the rest of the core is frozen. The runs have no spin. The electron goes to the Fermi level. Our own classical correction, for a charge and its mirror image with the calculated dipole, takes out the repulsion of the hole's periodic images. Charges are Bader's, from critic2, and count the hole's own. They're only a rough guide to a shift, since a hole makes its atom's basin swell, and the border between two atoms of one element moves easily. So a species' gain of Bader electrons overstates what the hole draws from the slab, most of all where its atom is bonded to the surface. A bond here is a distance within about 0.4 Å of the sum of two covalent radii.", "scale": "The calculation gives only differences, so each functional is made to match one measured line of each element, which no shift depends on: Si 2p3/2 at 107.1 eV in SiH4 gas (our estimate from the 107.3 eV that Ozaki et al., 2016 give for Si 2p, which we take for the doublet's centre); Cl 2p3/2 at 207.39 eV in HCl gas (as given by Beach, 1985); Ti 2p3/2 at 453.8 eV from the Fermi level in titanium (as given by the X-Ray Data Booklet).", "known_errors": "Our lab check was on faces of metals, clean and with atoms or small molecules. r²SCAN missed 19 measured shifts of the substrate's own top atoms by 0.07 eV on average, or 20% of their mean size (RPBE by 0.06 eV and PBEsol by 0.06 eV), and by 0.1 at most, and had the right sign in 15 of the 15 of 0.2 eV or more. It missed 34 binding energies by 0.20 eV on average, or 0.05% (RPBE by 0.26 eV and PBEsol by 0.27 eV), and by 0.7 at most. In a change of those from one species or surface to another it missed by 0.29 eV, or 23% of the changes' mean size. That met our own marks. It had no case like this one, with such a species on this sort of substrate, so these values' errors may be larger. The scale of Ti is set in a metallic crystal, and carries over to other materials less well. On such scales r²SCAN's binding energies of gases were off from measurements by -0.1 to +0.1 eV for Sn, -1.2 to -0.3 eV for Ti, -1.1 to -0.3 eV for Cr, +0.3 to +0.4 eV for Fe and +0.2 to +0.9 eV for Co (at most 0.3%), and no other element was tested. A distance between such a line and another element's has that error too, and shifts between like compounds should be surer. On the molecules by which we chose the PAW files, r²SCAN's shifts differed on average from those of all-electron PySCF, whose whole core relaxes, by 0.18 eV for Si (7%; 6 molecules; 0.11 eV in the final-state part alone), 0.09 eV for Cl (3%; 7 molecules; 0.03 eV in the final-state part alone) and 0.09 eV for Ti (3%; 3 molecules; 0.10 eV in the final-state part alone). In tests on Al, Cu or Ru, a line moved by 0.02 eV on average and 0.07 at most with the holes twice as far apart, at the same coverage (6 holes, in PBEsol); by 0.01 eV on average and 0.02 at most with a finer k-mesh (6 holes, in PBEsol); by 0.04 eV on average and 0.14 at most with a cutoff of 600 eV and exact projectors (6 holes, in r²SCAN). At the top of a tall species the holes' distance moved one by 0.11 eV. No thicker slab of a metal was tested. No shift of a surface species from a free molecule was checked against measurements, and such a one also has the error of the face's vacuum level. The lines are for this coverage, and include the field of the species in the other cells. In three PBEsol tests outside metals, a quarter of the coverage moved a line by 0.14 to 0.37 eV, or 14 to 27% of the species' change to the vacuum level. A line also depends on its structure: bonds 0.02 Å shorter moved one molecule's Hf 4f by 0.22 eV.", "substrate": {"about": "Its own lines are of a hole in a supercell of 108 atoms of the bulk crystal, at the slab's calculated lattice. The scales' crystals have lattices of their own, so even a pure metal's line can differ a little from the one that sets its scale.", "binding_energy_eV": {"Ti 2p3/2": {"r²SCAN": 453.35, "RPBE": 453.39, "PBEsol": 453.36}, "Si 2p3/2": {"r²SCAN": 98.97, "RPBE": 99.08, "PBEsol": 99.16}}, "clean_face's_work_function_eV": {"r²SCAN": 3.76, "RPBE": 3.66, "PBEsol": 3.84}, "work_function_with_the_species_in_r²SCAN_eV": 4.53}, "lines": [{"line": "Si 2p3/2", "atom": "Si1", "which_is": "Si in SiH2Cl2, bonded to 2 H and 2 Cl, and to Ti and 2 Si of the surface", "atoms_like_it_with_itself": 1, "bond_lengths_ang": {"H": [1.66, 1.7], "Cl": [2.11, 2.11], "surface Ti": [2.57], "surface Si": [2.58, 2.58]}, "height_over_the_clean_face's_outermost_heavy_atom_ang": 1.9, "binding_energy_eV": {"r²SCAN": 101.03, "RPBE": 100.98, "PBEsol": 100.99}, "shifts": [{"from": "the substrate's own line", "eV": {"r²SCAN": 2.05, "RPBE": 1.9, "PBEsol": 1.83}, "initial-state_part_in_r²SCAN_eV": 1.57, "final-state_part_in_r²SCAN_eV": 0.48}, {"from": "free SiH2Cl2's Si bonded to 2 H and 2 Cl", "eV": {"r²SCAN": -4.06, "RPBE": -4.05, "PBEsol": -3.9}, "initial-state_part_in_r²SCAN_eV": -0.74, "final-state_part_in_r²SCAN_eV": -3.32}], "in_r²SCAN": {"bader_charge_without_and_with_the_hole_e": [1.9, 0.93], "species'_gain_of_bader_electrons_with_the_hole": 1.05, "correction_for_the_hole's_images_already_included_eV": -0.01}}, {"line": "Cl 2p3/2", "atom": "Cl2", "which_is": "Cl in SiH2Cl2, bonded to Si", "atoms_like_it_with_itself": 2, "bond_lengths_ang": {"Si": [2.11]}, "height_over_the_clean_face's_outermost_heavy_atom_ang": 3.3, "binding_energy_eV": {"r²SCAN": 198.81, "RPBE": 198.81, "PBEsol": 198.82}, "shifts": [{"from": "free SiH2Cl2's Cl bonded to Si", "eV": {"r²SCAN": -3.88, "RPBE": -3.91, "PBEsol": -3.79}, "initial-state_part_in_r²SCAN_eV": -1.4, "final-state_part_in_r²SCAN_eV": -2.48}], "in_r²SCAN": {"bader_charge_without_and_with_the_hole_e": [-0.76, -0.06], "species'_gain_of_bader_electrons_with_the_hole": 0.55, "correction_for_the_hole's_images_already_included_eV": -0.06}}, {"line": "Ti 2p3/2", "atom": "Ti3", "which_is": "surface Ti bonded to H and 8 Si, and to Si of the species", "atoms_like_it_with_itself": 1, "bond_lengths_ang": {"H": [1.85], "Si": "2.58 to 3.05", "species Si": [2.57]}, "height_over_the_clean_face's_outermost_heavy_atom_ang": 0.1, "binding_energy_eV": {"r²SCAN": 453.91, "RPBE": 453.9, "PBEsol": 453.85}, "shifts": [{"from": "the substrate's own line", "eV": {"r²SCAN": 0.56, "RPBE": 0.51, "PBEsol": 0.49}, "initial-state_part_in_r²SCAN_eV": 0.82, "final-state_part_in_r²SCAN_eV": -0.26}], "in_r²SCAN": {"bader_charge_without_and_with_the_hole_e": [1.3, 0.9], "correction_for_the_hole's_images_already_included_eV": 0.0}}, {"line": "Si 2p3/2", "atom": "Si4", "which_is": "surface Si bonded to 2 Si and 4 Ti, and to Si of the species", "atoms_like_it_with_itself": 2, "bond_lengths_ang": {"Si": [2.45, 2.61], "Ti": [2.56, 2.61, 2.62, 2.79], "species Si": [2.58]}, "height_over_the_clean_face's_outermost_heavy_atom_ang": -0.1, "binding_energy_eV": {"r²SCAN": 98.97, "RPBE": 99.07, "PBEsol": 99.17}, "shifts": [{"from": "the substrate's own line", "eV": {"r²SCAN": -0.01, "RPBE": -0.01, "PBEsol": 0.02}, "initial-state_part_in_r²SCAN_eV": 0.15, "final-state_part_in_r²SCAN_eV": -0.16}], "in_r²SCAN": {"bader_charge_without_and_with_the_hole_e": [-0.5, -1.1], "correction_for_the_hole's_images_already_included_eV": 0.0}}, {"line": "Ti 2p3/2", "atom": "Ti5", "which_is": "surface Ti bonded to H and 8 Si", "atoms_like_it_with_itself": 1, "bond_lengths_ang": {"H": [1.98], "Si": "2.55 to 2.89"}, "height_over_the_clean_face's_outermost_heavy_atom_ang": 0.0, "binding_energy_eV": {"r²SCAN": 453.91, "RPBE": 453.91, "PBEsol": 453.87}, "shifts": [{"from": "the substrate's own line", "eV": {"r²SCAN": 0.56, "RPBE": 0.51, "PBEsol": 0.51}, "initial-state_part_in_r²SCAN_eV": 0.95, "final-state_part_in_r²SCAN_eV": -0.39}], "in_r²SCAN": {"bader_charge_without_and_with_the_hole_e": [1.28, 0.87], "correction_for_the_hole's_images_already_included_eV": 0.0}}], "agreement_of_the_functionals": {"shifts_whose_sign_they_agree_on": 5, "shifts_whose_sign_they_disagree_on": 0, "other_shifts_within_0.1_eV_of_zero_in_one_or_more": 1, "their_mean_span": "0.11 eV, or 6% of the shifts' mean size"}, "clean_face's_top_atoms'_binding_energies_in_r²SCAN_eV": ["Si bonded to 2 Si and 4 Ti, 0.1 Å deep: 99.04", "Ti bonded to 8 Si, 0.1 Å deep: 453.74", "Ti bonded to 10 Si, 2.2 Å deep: 453.35", "Ti bonded to 10 Si, 2.1 Å deep: 453.68", "Si bonded to 2 Si and 5 Ti, 2.2 Å deep: 99.11"], "structure": {"about": "In Å, with z along the outward normal. The atoms with lines are numbered, and the rest of the species and the slab's nearest atoms follow.", "cell_ang": [[12.547, 0.0, 0.0], [-1.763, 12.492, 0.0], [0.0, 0.0, 20.0]], "atoms": ["Si1 0.00 0.00 0.00", "Cl2 -0.38 1.60 1.33", "Ti3 -1.69 -0.57 -1.85", "Si4 0.80 -1.34 -2.05", "Ti5 2.57 0.82 -1.96", "H 1.55 0.52 -0.29", "H -1.62 -0.50 -0.01", "Cl 0.62 -1.52 1.33", "Si 1.22 -2.51 -4.16", "Si 3.07 -0.47 -4.10", "Ti 0.35 0.11 -4.12", "Si -0.21 1.55 -2.06", "Si 2.12 2.17 -4.13", "Si -0.99 -3.25 -1.99", "Ti 1.66 -3.81 -2.00", "Si -2.37 0.68 -4.06", "Si 1.71 3.31 -2.01", "Si -1.42 -1.99 -4.09", "Si 3.44 -1.82 -1.96", "Si 5.34 0.18 -2.03", "Si -2.78 2.10 -1.94", "Si 4.27 3.15 -2.03", "Si -4.61 0.08 -2.02", "Si -3.56 -2.96 -2.03", "Ti 4.83 1.67 -4.07", "Ti -4.13 -1.45 -4.05"]}, "run_times": ["the ground state of a slab in VASP, in PBEsol and then RPBE and then r²SCAN (101 atoms): 2,977 s on 16 vCPUs (Intel Xeon).", "a core hole of a slab in VASP, in PBEsol and then RPBE and then r²SCAN, 5 runs (101 atoms): 2,383 to 4,409 s each on 16 vCPUs (AMD EPYC, Intel Xeon)."]}